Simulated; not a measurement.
{"fragment": "N2H4", "formula": "H4N2", "covered_by": "hfac*, 3 in the cell, or 1.6 a nm²", "abbreviations": {"hfac": "hexafluoroacetylacetonate, C5HO2F6"}, "face": "Ir(211)", "about": "Part of a network of reactions for the thermal atomic layer deposition of Ir on itself. The slab was cut from the crystal at rev-vdW-DF2's lattice (a = 3.859 Å), and is 8.5 Å thick, with its lowest 50% of atoms held. It has (111) terraces three atoms wide, between (100) steps. In rev-vdW-DF2's tests of this slab with Cl, CO and an adatom, a finer k-mesh than the energies' moved an energy of adsorption by up to 0.008 eV (0.4%), a wider cell (where the site was the same) by 0.009 eV (0.5%), and more held layers by 0.02 eV (1.2%), where the percentages are of those energies' mean size.", "method": "Plane-wave PAW DFT in our DFT code. rev-vdW-DF2 made the structures and vibrations, from starts that learned potentials proposed, and r²SCAN+rVV10, optB88-vdW and RPBE are single points on those structures. optB88-vdW is close kin to rev-vdW-DF2, so their agreement shows little. RPBE has no dispersion, so it binds large fragments too weakly, to the slab and to each other. A star marks what is adsorbed. Energies are electronic, with no zero-point energy unless they say so. PET-MAD ran with D3 dispersion. The slab is Ir120, with its lowest 60 atoms held, in a cell of 1.82 nm² by 27.5 Å, with a dipole correction. Its k-mesh is 2×2 shifted for structures and 2×2 shifted for energies, which are extrapolated from a Gaussian smearing of 0.2 eV. Each energy had a search for lower electronic states. rev-vdW-DF2's also tested for a magnet, and the other methods have spin only where it found one. In a bond or a structure the slab's atoms are marked (s) and the layer's (l), and z is from the slab's highest atom under the layer alone. Atoms count as bonded within 1.22 times the sum of their covalent radii plus 0.1 Å, and hollows of different stacking aren't told apart. Wavenumbers are with the slab held still, so by the reduced mass the stretch of a bond to one of its atoms is too low, by up to about half where that atom is much the lighter. The layer is held still too, so the stretch of a heavy atom's bond to one of its light atoms can be several times too low. The layer's copies are spectators, and whatever the equation names is added to them. Every structure has that same count, which stay whole on the slab but are arranged anew, and its energy is taken against the layer alone, as its own search arranged it, which needn't be the lowest way. What is added can squeeze the spectators into the rest of a small cell, which can cost more than on a wide face at this coverage. Only a metal atom that is added, bare or in a complex, may bond to spectators, and not if one of its ligands is their like. Any other bond to one counts as another species, and so as another step. Whether such a layer would form, or last at a process's temperature, isn't tested here.", "the_layer_alone_in_rev-vdW-DF2": {"copies_by_their_bonds": {"C to 1 Ir (×2); O to 1 Ir (×2)": 2, "C to 1 Ir (×2); O to 1 Ir": 1}}, "known_errors": ["Against 9 binding energies of H, O and small molecules on Ru, Rh and Ir, derived from measurements, the mean absolute error was 0.33 eV (29% of the mean size) in rev-vdW-DF2, 0.49 (43%) in r²SCAN+rVV10, 0.33 (29%) in optB88-vdW and 0.29 (25%) in RPBE. In rev-vdW-DF2, all of them were too strong. RPBE's error is mostly that of NH₃ and two alkanes, which it binds too weakly or not at all. In rev-vdW-DF2, 7 differences between them of over 0.2 eV (0.61 on average) were 25% off, and 100% had the right sign. So rev-vdW-DF2 missed our pass mark (0.2 eV and 25%, with differences under 50% off and 85% right in sign). Trends between faces are barely tested. No measured case had a halogen, a precursor or a large ligand, or was on Mo or a compound.", "That check is of clean faces. Among spectators only two values were checked, water's binding among O on Ru and CO's barrier to burning among O on Rh (with 0.44 of a layer, against the measured 0.5), and the mean absolute error was 0.18 eV (20% of the mean size) in rev-vdW-DF2, 0.33 (37%) in r²SCAN+rVV10, 0.18 (21%) in optB88-vdW and 0.27 (30%) in RPBE. These are too few for a pass.", "A lower arrangement may exist. A fragment that is no step's reactant has seldom had such a start.", "Of 161 random states and tops on covered faces, a search twice as long from another seed found one lower by over 0.1 eV for 29 (18%), by 1.12 eV at most, and only a higher one for 25. It found one for 1 of the 2 that had none.", "In 14 random cases with no spin in the narrower cells, VASP's r²SCAN+rVV10 gave the saddles' heights over their two ends within 0.008 eV of this program's on average (1.0% of their mean size), and 0.04 eV at worst."], "search": "The learned potential PET-MAD relaxed 66 starts, and then 32 changes to the lowest. Some were set aside, as a spectator broke up (1 start). Another learned potential relaxed the lowest again. DFT relaxed 4 of the proposed structures.", "reaction": "N2H4(g) → N2H4*", "its_energy_eV": {"covered": {"rev-vdW-DF2": -2.77, "r²SCAN+rVV10": -3.03, "optB88-vdW": -2.69, "RPBE": -1.93, "range": "1.10 eV, 42% of their mean size (0.34 eV without RPBE)", "signs": "agree"}, "clean": {"rev-vdW-DF2": -2.08, "r²SCAN+rVV10": -2.34, "optB88-vdW": -2.02, "RPBE": -1.23}}, "rise_from_the_clean_face_eV": {"rev-vdW-DF2": -0.69, "r²SCAN+rVV10": -0.69, "optB88-vdW": -0.67, "RPBE": -0.7, "range": "0.03 eV, 4% of their mean size (0.02 eV without RPBE)", "signs": "agree"}, "in_rev-vdW-DF2": {"bonded": "N to 1 Ir (×2)", "bonded_on_the_clean_face": "N to 1 Ir (×2)", "bonds_to_the_slab_Å": {"N1–Ir(s)": [2.16], "N4–Ir(s)": [2.16]}, "own_bonds_Å": {"N1–H2": 1.03, "N1–H3": 1.03, "N1–N4": 1.48, "N4–H5": 1.03, "N4–H6": 1.03}, "bader_charge_e": 0.37, "bader_charges_e": {"N1": -0.66, "H2": 0.41, "H3": 0.44, "N4": -0.66, "H5": 0.43, "H6": 0.41}, "work_function_eV": {"the_layer_alone": 5.92, "with_it": 5.17}, "wavenumbers_cm-1": "85 131 185 351 438 589 611 853 1103 1115 1161 1345 1558 1578 3287 3297 3364 3379", "to_the_nearest_spectators_Å": ["H3–F(l) 2.16", "N4–O(l) 3.61", "H6–F(l) 3.89"], "structure_Å": "N1 0.00 0.00 1.98; H2 -0.44 -0.62 2.68; H3 0.98 0.15 2.25; N4 -0.65 1.32 1.98; H5 -1.64 1.19 2.21; H6 -0.23 1.94 2.69; Ir(s) -0.02 -0.69 -0.07; Ir(s) -0.57 1.97 -0.08; F(l) 2.84 0.93 3.03; O(l) -1.33 4.87 1.99; F(l) 2.98 3.98 3.55"}, "notes": ["Some of the clean face's values are from a cell of another width."], "run_times": ["a search for a fragment's layers with the learned potential PET-MAD (218 atoms): 7,757 s on 16 vCPUs (AMD EPYC).", "anneals by molecular dynamics, and relaxations with a learned potential, and not DFT (162 atoms): 133 s on one shared H100.", "relaxations with a learned potential, and not DFT, 2 runs (162 to 168 atoms): 2 s each on one shared H100.", "rev-vdW-DF2 relaxation of a slab in our DFT code, 8 runs (162 to 168 atoms): 438 to 1,007 s each on 16 vCPUs (AMD EPYC, Intel Xeon).", "rev-vdW-DF2 single point on a slab in our DFT code, with a search for lower electronic states, 4 runs (162 to 168 atoms): 148 to 1,115 s each on 16 vCPUs (AMD EPYC, Intel Xeon).", "a search for a fragment's poses with the learned potential PET-MAD (126 atoms): 364 s on 16 vCPUs (AMD EPYC).", "a search for a fragment's poses among spectators with the learned potential PET-MAD (168 atoms): 864 s on 16 vCPUs (Intel Xeon).", "r²SCAN+rVV10 single point on a slab in our DFT code, with a search for lower electronic states, 2 runs (162 to 168 atoms): 319 to 559 s each on 16 vCPUs (AMD EPYC).", "optB88-vdW single point on a slab in our DFT code, with a search for lower electronic states, 2 runs (162 to 168 atoms): 113 to 450 s each on 16 vCPUs (AMD EPYC, Intel Xeon).", "RPBE single point on a slab in our DFT code, with a search for lower electronic states, 2 runs (162 to 168 atoms): 130 to 138 s each on 16 vCPUs (AMD EPYC, Intel Xeon).", "rev-vdW-DF2 force constants of an adsorbate by finite differences in our DFT code (168 atoms): 5,763 s on 16 vCPUs (Intel Xeon)."]}